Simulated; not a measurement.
{"formula": "Cd2(HF2)(PF6)F2", "space_group": "P-1", "property": "relaxed structure and formation energy", "method": {"name": "r²SCAN", "program": "dft", "known_error": "On oxides and halides in our tests, it missed measured formation enthalpies by 0.07 eV per atom and volumes by 1% on average. Its competing phases and elements may have used any of our builds. Put on one zero, their energies agreed within 0.13 meV per atom in nine of ten, but about one magnetic run in fifty ended in another state."}, "notes": ["The hull is built from a list of measured and predicted phases of these elements, in the same method. Most of those were relaxed by a learned potential and then loosely by DFT, which in a few left the potential's cell as it was.", "A label such as F1 counts that element's sites, in the structure's order.", "The formation energy is relative to hcp Cd, black P (measured enthalpies usually start from red P or else from white P, which lies higher), H₂ molecules and F₂ molecules.", "Our list of phases has no other structure of this formula, so none was compared.", "The gap of a halide in r²SCAN is typically 25 to 35% too narrow, by our tests."], "values": {"formation_energy_eV_per_atom": -2.484, "energy_above_hull_meV_per_atom": 22, "cohesive_energy_eV_per_atom": 3.67, "band_gap_eV": 4.84, "gap_is_direct": true, "least_direct_gap_eV": 4.84, "density_g_per_cm3": 4.79, "volume_Å3_per_atom": 11.05, "magnetic_order": "none", "dimensions_of_bonding": 3, "is_polar": false, "nearest_neighbours_Å": {"H–F": 1.13, "P–F": 1.6, "Cd–F": 2.25}, "neighbours": {"Cd": "8 F at 2.25 to 2.58 Å [1 more F at 3.03 Å]", "P": "6 F (2 at 1.60, 2 at 1.62 and 2 at 1.63 Å)", "H": "2 F at 1.13 Å (180° apart)", "F1, F4 and F5": "1 P at 1.60 to 1.63 Å and 1 Cd at 2.42 to 2.58 Å (P–F–Cd 143 to 145°)", "F2": "3 Cd (1 at 2.25, 1 at 2.26 and 1 at 2.28 Å)", "F3": "1 H at 1.13 Å and 2 Cd at 2.25 and 2.51 Å (Cd–F–Cd 114°)"}, "shortest_distances_of_other_pairs_Å": {"Cd–Cd": 3.34}, "lowest_mixture_of_other_formulas": [{"formula": "PF5", "space_group": "P6_3/mmc", "share_of_atoms": 0.429, "formation_energy_eV_per_atom": -2.794, "structure_is_from": "the Materials Project"}, {"formula": "CdF2", "space_group": "Fm-3m", "share_of_atoms": 0.321, "formation_energy_eV_per_atom": -2.495, "structure_is_from": "the Materials Project"}, {"formula": "Cd(HF2)2", "space_group": "Fddd", "share_of_atoms": 0.25, "formation_energy_eV_per_atom": -2.025, "structure_is_from": "OQMD"}], "energy_above_that_mixture_meV_per_atom": 22}, "structure": {"cell": {"a": 4.331, "b": 5.063, "c": 7.51, "alpha": 83.59, "beta": 86.14, "gamma": 71.07}, "sites": [["Cd", "2i", 0.3424, 0.3655, 0.349], ["P", "1a", 0, 0, 0], ["H", "1b", 0, 0, 0.5], ["F", "2i", 0.1679, 0.2094, 0.0669], ["F", "2i", 0.2139, 0.502, 0.6284], ["F", "2i", 0.2531, 0.9566, 0.435], ["F", "2i", 0.2357, 0.9649, 0.8221], ["F", "2i", 0.2665, 0.7328, 0.1044]], "relaxed_in": "r²SCAN", "before_relaxation": {"source": "a calculated one from the Open Quantum Materials Database", "space_group": "P-1", "cell": {"a": 4.237, "b": 4.506, "c": 7.93, "alpha": 89.45, "beta": 79.86, "gamma": 78.7}, "sites": [["Cd", "2i", 0.3322, 0.4334, 0.3243], ["P", "1a", 0, 0, 0], ["H", "1b", 0, 0, 0.5], ["F", "2i", 0.1334, 0.2708, 0.0763], ["F", "2i", 0.2097, 0.482, 0.6186], ["F", "2i", 0.2337, 0.9604, 0.4002], ["F", "2i", 0.2578, 0.9987, 0.822], ["F", "2i", 0.2729, 0.7567, 0.0763]]}}, "notes_on_the_results": {"notes": ["DFT reaches this structure both by itself and after a learned potential has taken the relaxation's first steps. No distortion of lower symmetry was looked for, except any that an order of spins or orbitals brings, so the crystal may be unstable against one.", "Through its 8 F, Cd shares edges with 3 Cd, and corners with 2 Cd and 3 P. Through its 6 F, P shares corners with 6 Cd.", "No moments survive from a start with parallel spins.", "The band gap is direct, at Γ. The valence bands are as high at a point near k = (0.14, 0.11, −0.21), to within 0.01 eV. Here k is in the reciprocal axes of the conventional cell."]}, "run_times": {"relaxation_and_ground_state": ["The learned potential PET-MAD, first guess at the structure, which DFT may not use (14 atoms): 12 s on 4 vCPUs (AMD EPYC).", "r²SCAN single point, 2 runs (14 atoms, spin-polarised): 21 s (72 k-points) and 22 s (64 k-points) on 4 vCPUs (Intel Xeon).", "r²SCAN single point (14 atoms, 288 k-points): 7 s on 16 vCPUs (AMD EPYC).", "r²SCAN relaxation, 3 runs (14 atoms): from 4 s (40 k-points, 2 steps) to 15 s (48 k-points, 8 steps) on 16 vCPUs, summing to 27 s.", "r²SCAN single point with band energies (14 atoms, 80 k-points, bands at 226 k-points): 17 s on 16 vCPUs (Intel Xeon).", "r²SCAN single point with band energies (14 atoms, 80 k-points, bands at 30 k-points): 23 s on 4 vCPUs (Intel Xeon).", "Together these used 19 vCPU-minutes."]}}